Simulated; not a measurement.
{"formula": "MgPd4Sn5", "space_group": "C2/m", "property": "Bader charges", "method": {"name": "r²SCAN, with Bader's analysis of the density", "program": "our DFT code", "known_error": "In our tests on over 100 crystals, our DFT code's and VASP's mean charges of an element differed by 0.01 e in the median, and by about 0.3 e at most, in perchlorates, where our DFT code's match a calculation with all the electrons."}, "notes": ["Sites are numbered by element in the order of the structure's list, and are given only where an element's atoms differ by 0.05 e or more.", "A Bader charge is not an oxidation state: in a salt it's usually smaller, and in an alloy it also counts how the atoms share the space.", "Our own script averages the atoms' charges, and gives any maximum of the density on a bond between two like atoms of a non-metal or metalloid to those atoms.", "Electrons between the atoms, as in an electride, count as an atom's unless the density has a maximum there.", "The values leave out spin–orbit coupling."], "structure": {"cell": {"a": 13.605, "b": 4.513, "c": 6.665, "beta": 91.83}, "sites": [["Mg", "2a", 0, 0, 0], ["Pd", "4i", 0.1627, 0, 0.7568], ["Pd", "4i", 0.4995, 0, 0.2351], ["Sn", "2c", 0, 0, 0.5], ["Sn", "4i", 0.332, 0, 0.5109], ["Sn", "4i", 0.3329, 0, 0.9888]], "relaxed_in": "r²SCAN", "starting_structure": "a calculated one from the Alexandria database"}, "values": {"mean_charges_e": {"Mg": 1.6, "Pd": -0.84, "Sn": 0.35}, "charges_of_unlike_sites_e": {"Sn1": 0.3, "Sn2": 0.37, "Sn3": 0.36}, "mean_basin_volumes_Å3": {"Mg": 6.2, "Pd": 21.2, "Sn": 22.7}}, "ground_state": {"method": "r²SCAN", "program": "our DFT code", "energy_above_hull_meV_per_atom": 64, "magnetic_order": "none"}, "run_times": {"this_property": ["Our DFT code, r²SCAN single point with Bader charges (10 atoms, 480 k-points): 18 s on 16 vCPUs (AMD EPYC)."]}}